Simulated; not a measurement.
{"formula": "BaCa2MgAu4", "space_group": "R-3m", "property": "optical response and colour of a metal", "method": {"name": "r²SCAN", "program": "dft", "known_error": "In our tests on 21 metals, its reflectance near 633 nm missed the measured one by 4 percentage points in the median, but by 19 to 28 in copper, TiN and AuAl₂, and in an earlier test by 38 in VN."}, "notes": ["The spectrum is that of independent particles, without local fields or spin–orbit coupling. The free electrons' damping isn't calculated, but taken as 0.1 eV. The transitions between bands are smeared by 0.1 eV, and their lifetimes, which would smooth peaks and dips, are left out.", "A reflectance is a flat surface's at normal incidence, and the colour is that of its mirror reflection in daylight. They and ε are means over polarisations. The film is free-standing and has that mean ε, and the sunlight is AM1.5G. The sphere is far smaller than the wavelength, and a value for a range is a mean over photon energy. The dip is the lowest clear local minimum from 390 to 750 nm, and its place is only rough.", "r²SCAN puts the filled d bands of Au too high, so any transitions from them begin too low, in a true metal by some tenths of an eV.", "The lowest plasmon is taken as the first energy at which ε₁ rises through zero with an ε₂ under 2, or under 5 if that zero is sharp. The strongest peak of energy loss can lie far higher. Over 8 eV ε₁ often grazes zero, so the plasmon can be many eV wide, and another zero could have counted. Its energy hasn't been tested against measurement."], "structure": {"cell": {"a": 5.013, "c": 28.165}, "sites": [["Ba", "3a", 0, 0, 0], ["Ca", "6c", 0, 0, 0.2334], ["Mg", "3b", 0, 0, 0.5], ["Au", "6c", 0, 0, 0.1283], ["Au", "6c", 0, 0, 0.4023]], "relaxed_in": "r²SCAN", "starting_structure": "a calculated one from the Alexandria database"}, "values": {"unscreened_plasma_energy_of_free_electrons_eV": 3.75, "least_unscreened_plasma_energy_over_polarisations_eV": 3.59, "polarisation_of_plasmon_and_onset": "none, as they are those of the mean ε", "lowest_plasmon_eV": 10.31, "interband_onset_eV": null, "reflectance_percent": {"450 nm": 50, "550 nm": 58, "633 nm": 64, "650 nm": 64}, "permittivity_at_633_nm": {"ε1": -8.7, "ε2": 11}, "dip_in_reflectance": {"wavelength_nm": 470, "reflectance_percent": 43}, "interband_ε2": {"0.5 eV": 43, "0.75 eV": 37, "1 eV": 44, "1.25 eV": 36, "1.5 eV": 21, "2 eV": 11, "3 eV": 6.5, "5 eV": 4.6}, "plasmonic_quality_−ε1/ε2_at_633_nm": 0.76, "colour_CIELAB": {"L*": 81, "a*": 3, "b*": 8, "C*": 8}, "sunlight_absorbed_by_an_opaque_piece_percent": 36, "daylight_through_a_10_nm_film_percent": 41, "width_of_hyperbolic_range_eV": 0.0, "absorption_of_a_small_sphere_in_water_um2_per_um3": {"400 to 700 nm": 28, "700 to 1350 nm": 4.8}, "mean_interband_ε2_from_800_to_2500_nm": 36}, "ground_state": {"method": "r²SCAN", "program": "dft", "energy_above_hull_meV_per_atom": 75, "magnetic_order": "none"}, "notes_on_the_results": {"notes": ["The free electrons' plasma energy is 3.75 eV (3.8 across c and 3.6 along c). The mean ε₁ first rises through zero at 0.86 eV, but with an ε₂ of 39 that is too damped to count as a plasmon. The lowest zero that is sharp, or has little loss, is the plasmon at 10.31 eV.", "Up to 8 eV, the mean ε₂ of the transitions between bands has local peaks of 12 at 2.8 eV and 4.6 at 5.0 eV. It is already over 1 at 0.3 eV, the lowest energy that is looked at, so no onset is given. A clear window, in which it stays under 1 just above the plasmon, is looked for only where the plasmon lies under 5 eV.", "At 633 nm, depending on the polarisation, it reflects 61% across c and 69% along c, a contrast of 7 points by the unrounded values.", "Between 0.5 and 5 eV, a small sphere of it in water absorbs with its most prominent peak at 3.54 eV, where its cross-section for each volume is 107 μm² per μm³ and ε is −3.5 + 2.0i for the polarisation that absorbs most. The sphere's plasmon needs ε₁ near −3.5 and a small ε₂.", "From 6.01 eV to 7.10 eV, ε₁ is negative for one polarisation and positive for another, and that is the widest of several such stretches. But to count as hyperbolic it has to be larger in size than ε₂ in both, and no such range is 0.05 eV wide. Within that stretch it comes nearest at 6.76 eV, where ε is −0.29 + 3.1i across c and 0.38 + 2.5i along c."]}, "run_times": {"this_property": ["r²SCAN single point with independent-particle optics (8 atoms, 338 k-points, 169-point k-mesh for the optics, 131 bands, k·p interpolation between the k-points): 69 s on 4 vCPUs (AMD EPYC)."]}}